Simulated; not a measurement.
{"formula": "Sr3InGe3", "space_group": "C2/m", "property": "electric field gradients and quadrupole couplings", "method": {"name": "r²SCAN", "program": "dft", "known_error": "In our tests on 74 crystals, 83 quadrupole couplings of various elements lay typically 10% from the measured ones, and within 25% four times in five, though small ones can be far off."}, "notes": ["The gradients are for atoms at rest. Vzz is the tensor's principal value of largest size. A coupling is the size of eQVzz/h, for the isotope's tabulated quadrupole moment Q (Stone, IAEA, INDC(NDS)-0833, 2021). A site's number counts its element's sites in the structure's order.", "Spin–orbit coupling is left out, which can move the gradients at and beside In. In our tests it moved some heavy elements' by next to nothing, and Bi's in Bi₂Se₃ by over half."], "values": {"sites": {"Sr1": {"Vzz_1e21_V_per_m2": 4.11, "asymmetry": 0.43, "isotope": "87Sr", "quadrupole_coupling_size_MHz": 30.3, "highest_NQR_line_MHz": 4.97}, "Sr2": {"Vzz_1e21_V_per_m2": 2.83, "asymmetry": 0.73, "isotope": "87Sr", "quadrupole_coupling_size_MHz": 20.9, "highest_NQR_line_MHz": 3.33}, "Sr3": {"Vzz_1e21_V_per_m2": -4.09, "asymmetry": 0.41, "isotope": "87Sr", "quadrupole_coupling_size_MHz": 30.1, "highest_NQR_line_MHz": 4.96}, "In": {"Vzz_1e21_V_per_m2": 3.98, "asymmetry": 0.02, "Vzz_axis": "towards a neighbouring Ge", "isotope": "115In", "quadrupole_coupling_size_MHz": 74.4, "highest_NQR_line_MHz": 12.4}, "Ge1": {"Vzz_1e21_V_per_m2": -5.97, "asymmetry": 0.2, "isotope": "73Ge", "quadrupole_coupling_size_MHz": 28.3, "highest_NQR_line_MHz": 4.7}, "Ge2": {"Vzz_1e21_V_per_m2": -11.6, "asymmetry": 0.61, "isotope": "73Ge", "quadrupole_coupling_size_MHz": 54.8, "highest_NQR_line_MHz": 8.85}, "Ge3": {"Vzz_1e21_V_per_m2": -12.2, "asymmetry": 0.43, "isotope": "73Ge", "quadrupole_coupling_size_MHz": 58.0, "highest_NQR_line_MHz": 9.52}}}, "structure": {"cell": {"a": 11.882, "b": 4.747, "c": 14.828, "beta": 109.18}, "sites": [["Sr", "4i", 0.0126, 0, 0.3773], ["Sr", "4i", 0.1058, 0, 0.9253], ["Sr", "4i", 0.2276, 0, 0.2228], ["In", "4i", 0.2808, 0, 0.6036], ["Ge", "4i", 0.3561, 0, 0.4446], ["Ge", "4i", 0.4031, 0, 0.9253], ["Ge", "4i", 0.4823, 0, 0.779]], "relaxed_in": "r²SCAN", "starting_structure": "a guess, made by putting other elements into a known structure and scaling its cell"}, "ground_state": {"method": "r²SCAN", "program": "dft", "energy_above_hull_meV_per_atom": 40, "magnetic_order": "none"}, "notes_on_the_results": {"notes": ["By Löwdin's projections, In's p orbital along the axis of Vzz holds 0.62 electrons, and the two across it 0.68 each on average. These counts move charge from anions to cations, so they compare only between sites with like neighbours, and to about 0.03 electron. In our tests an imbalance of under 0.2 electron followed the gradient poorly.", "At Sr1, Sr2, Sr3, Ge1, Ge2 and Ge3, a coarser mesh of k-points may change the gradient by up to a quarter, or by 0.04 × 10²¹ V/m² where it is small."]}, "run_times": {"this_property": ["r²SCAN single point with electric field gradients, 2 runs (14 atoms): 16 s (288 k-points) and 26 s (540 k-points) on 16 vCPUs (AMD EPYC).", "r²SCAN single point (14 atoms, 288 k-points): 30 s on 16 vCPUs (Intel Xeon).", "Together these used 19 vCPU-minutes."]}}